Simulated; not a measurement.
{"formula": "La2CoNi3Ge4", "space_group": "P-4m2", "property": "plasma frequency and Fermi velocity", "method": {"name": "r²SCAN", "program": "The DFT code and BoltzTraP2 26.3.1", "known_error": "In our tests on 28 metals, its plasma frequencies missed the measured ones by 13% in the median and were mostly too high, most of all in the magnets Fe and FeSn, at 1.7 and 2.6 times the measured."}, "notes": ["BoltzTraP2 interpolated the bands from 7392 irreducible k-points. The sums over the Fermi surface are at 300 K, without spin–orbit coupling. The plasma frequency is Drude's, unscreened. All electrons are taken to have one mean free path λ, which isn't calculated. Correlations that make electrons heavier are left out.", "These are the figures of the magnetic order that is given, and can change much with that order.", "The remaining notes are on the crystal's structure and ground state.", "r²SCAN puts the magnetic metals Cr, Fe and Co too low in energy beside many of their compounds, so one that has been made can seem unstable, most of all where that element is among its competing phases.", "r²SCAN can give a metal moments that are too large, or that the real one lacks, and can choose the wrong order."], "values": {"plasma_frequency_eV": 2.75, "rms_fermi_velocity_1e5_m_per_s": 2.92, "resistivity_times_mean_free_path_1e-16_ohm_m2": 21.4, "lowest_plasma_frequency_eV": 2.02, "highest_plasma_frequency_eV": 3.05, "resistivity_times_mean_free_path_along_best_axis_1e-16_ohm_m2": 17.8, "resistivity_times_mean_free_path_along_worst_axis_1e-16_ohm_m2": 36.5}, "structure": {"cell": {"a": 4.186, "c": 9.772}, "sites": [["La", "2g", 0, 0.5, 0.2499], ["Co", "1a", 0, 0, 0], ["Ni", "1b", 0.5, 0.5, 0], ["Ni", "2g", 0, 0.5, 0.6219], ["Ge", "1c", 0.5, 0.5, 0.5], ["Ge", "1d", 0, 0, 0.5], ["Ge", "2g", 0, 0.5, 0.8749]], "relaxed_in": "r²SCAN", "starting_structure": "a calculated one from the Alexandria database"}, "ground_state": {"method": "r²SCAN", "program": "dft", "energy_above_hull_meV_per_atom": 9, "magnetic_order": "antiferromagnetic"}, "notes_on_the_results": {"notes": ["The plasma frequency is 3.05 eV in the ab plane and 2.02 along c, with a root mean square of 2.75. On their own k-mesh, these sums have 0.58 states per eV and atom at the Fermi level.", "The resistivity times λ is 17.8 × 10⁻¹⁶ Ω m² in the ab plane and 36.5 along c, with a harmonic mean of 21.4."]}, "run_times": {"this_property": ["r²SCAN single point with band energies, 42 runs (20 atoms, 288 k-points, spin-polarised): from 68 s (bands at 32 k-points) to 4.8 min (bands at 369 k-points) on 16 vCPUs (AMD EPYC), summing to 2.6 h.", "BoltzTraP2, band interpolation and Boltzmann transport, 6 runs (20 atoms, 20 bands): from 5 s (32 irreducible k-points) to 89 s (2,720 irreducible k-points) on 4 vCPUs (AMD EPYC), summing to 2.1 min.", "BoltzTraP2, band interpolation and Boltzmann transport (20 atoms, 20 bands, 7,392 irreducible k-points): 5.2 min on 32 vCPUs (Intel Xeon).", "Together these used 45 vCPU-hours."]}}